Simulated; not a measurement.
{"formula": "KPa(PO4)2", "space_group": "P-3", "property": "relaxed structure and formation energy", "method": {"name": "r²SCAN", "program": "dft", "known_error": "On compounds of Pa to Cm in our tests, with or without rVV10, it missed over 50 measured formation enthalpies by 0.07 to 0.08 eV per atom and 147 volumes by 2.2% on average. Its competing phases and elements may have used any of our builds. Put on one zero, their energies agreed within 0.13 meV per atom in nine of ten, but about one magnetic run in fifty ended in another state."}, "notes": ["The values with spin–orbit coupling rest on a further run, with no atom moved. All the others leave it out. With Pa to Cm we haven't tested the coupling's effect on the formation energy against measurement, and it can differ much between functionals and between programs.", "The hull is built from a list of measured and predicted phases of these elements, in the same method. Most of those were relaxed by a learned potential and then loosely by DFT, which in a few left the potential's cell as it was.", "In our tests the cohesive energies of Th to Cm missed by up to 1 eV per atom.", "A label such as O1 counts that element's sites, in the structure's order.", "The formation energy is relative to bcc K, tetragonal Pa, black P (measured enthalpies usually start from red P or else from white P, which lies higher) and O₂ molecules.", "Our list of phases has no other structure of this formula, so none was compared.", "Few compounds of Pa have been made, so a missing competing phase is likelier than usual.", "Protactinium has no stable isotope, so this crystal is radioactive.", "Where empty 5f levels set the gap, that in r²SCAN can be far narrower than a hybrid functional's, and we haven't tested it against measurement.", "With spin–orbit coupling a gap in r²SCAN is usually too narrow, so it needn't be nearer the real one than the gap without."], "values": {"formation_energy_eV_per_atom": -2.85, "energy_above_hull_meV_per_atom": 13, "cohesive_energy_eV_per_atom": 5.91, "band_gap_eV": 2.89, "gap_is_direct": true, "least_direct_gap_eV": 2.89, "density_g_per_cm3": 3.86, "volume_Å3_per_atom": 16.49, "magnetic_order": "none", "formation_energy_with_spin_orbit_eV_per_atom": -2.86, "band_gap_with_spin_orbit_eV": 2.73, "least_direct_gap_with_spin_orbit_eV": 2.73, "dimensions_of_bonding": 3, "is_polar": false, "nearest_neighbours_Å": {"P–O": 1.48, "Pa–O": 2.17, "K–O": 3.11}, "neighbours": {"K": "12 O (6 at 3.11 and 6 at 3.36 Å)", "Pa": "6 O at 2.17 Å [PaO₆ octahedron, angles 87 to 93°]", "P": "4 O (1 at 1.48 and 3 at 1.57 Å)", "O1": "1 P at 1.48 Å and 3 K at 3.11 Å", "O2": "1 P at 1.57 Å, 1 Pa at 2.17 Å and 1 K at 3.36 Å"}, "lowest_mixture_of_other_formulas": [{"formula": "PaO(PO4)", "space_group": "C2/c", "share_of_atoms": 0.583, "formation_energy_eV_per_atom": -3.158, "structure_is_from": "Alexandria"}, {"formula": "KPO3", "space_group": "P2_1/c", "share_of_atoms": 0.417, "formation_energy_eV_per_atom": -2.45, "structure_is_from": "the Materials Project"}], "energy_above_that_mixture_meV_per_atom": 13}, "structure": {"cell": {"a": 5.214, "c": 8.404}, "sites": [["K", "1a", 0, 0, 0], ["Pa", "1b", 0, 0, 0.5], ["P", "2d", "1/3", "2/3", 0.2691], ["O", "2d", "1/3", "2/3", 0.0935], ["O", "6g", 0.0922, 0.3665, 0.3435]], "relaxed_in": "r²SCAN", "before_relaxation": {"source": "a calculated one from the Alexandria database", "space_group": "P-3", "cell": {"a": 5.409, "c": 8.488}, "sites": [["K", "1a", 0, 0, 0], ["Pa", "1b", 0, 0, 0.5], ["P", "2d", "1/3", "2/3", 0.2717], ["O", "2d", "1/3", "2/3", 0.0963], ["O", "6g", 0.1272, 0.3643, 0.3459]]}}, "notes_on_the_results": {"notes": ["DFT reaches this structure both by itself and after a learned potential has taken the relaxation's first steps. No distortion of lower symmetry was looked for, except any that an order of spins or orbitals brings, so the crystal may be unstable against one.", "Through its 6 O, Pa shares corners with 6 P. Through its 4 O, P shares corners with 3 Pa. That count leaves out K.", "No moments survive from a start with parallel spins.", "The band gap is direct, at Γ. The conduction bands are as low at L, to within 0.01 eV."]}, "run_times": {"relaxation_and_ground_state": ["The learned potential PET-MAD, first guess at the structure, which DFT may not use (12 atoms): 15 s on 4 vCPUs (Intel Xeon).", "r²SCAN single point, 4 runs (12 atoms): from 6 s (36 k-points) to 15 s (48 k-points, spin-polarised) on 4 vCPUs (Intel Xeon), summing to 48 s.", "r²SCAN relaxation, 2 runs (12 atoms): 18 s (36 k-points, 7 steps) and 20 s (48 k-points, 8 steps) on 4 vCPUs (Intel Xeon).", "r²SCAN single point with band energies, 2 runs (12 atoms, 48 k-points): 7 s (bands at 32 k-points) and 16 s (bands at 73 k-points) on 4 vCPUs (Intel Xeon).", "r²SCAN+SOC single point with band energies, 2 runs (12 atoms, 36 k-points): 8 s (bands at 9 k-points) and 12 s (with a search for the band edges over many further k-points) on 16 vCPUs (Intel Xeon).", "Together these used 14 vCPU-minutes."]}}